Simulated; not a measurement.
{"formula": "Ba2FeNbO6", "space_group": "P6_3/mmc", "property": "phonon spectrum", "method": {"name": "harmonic phonons by finite displacements in r²SCAN+U", "program": "The DFT code for the forces and phonopy 4.13 for the interpolation, with our own scripts for the force constants and sums", "known_error": "In our tests of r²SCAN on magnetic insulators, mostly with a U, the highest optical frequency at Γ, without any longitudinal shift, was typically 1% from the measured one and at worst 35% (17 crystals), and the entropy, which lacks the spins' part, up to 22% too low (4)."}, "notes": ["The force constants are from frozen waves at 6 distinct wavevectors, on a superlattice that is at least 11 Å across.", "Its magnetic state has less symmetry than its space group, as has any distortion that comes with it, which can split modes, and where it makes two kinds of one named point, the softer is listed.", "The LO–TO splitting is from Born charges and ε∞ found by perturbation theory with PBEsol+U, on the crystal as relaxed in PBEsol+U, with a U of 3.5 eV on Fe, so the longitudinal modes and the highest frequency are less sure than the rest.", "The sums over the modes are given whether or not the crystal survives to each temperature, and leave out anharmonicity, thermal expansion and the spins' part.", "An instability between the calculated wavevectors could be missed, as could a weak one to a uniform strain.", "The Debye temperature is that of a Debye spectrum with the same mean frequency, and can lie far from the usual one, which rests on the sound waves.", "The dispersion's lines are in the reciprocal axes of the conventional cell, and run from Γ up to the wave that doubles the primitive cell. A point with * is interpolated, which is least sure for the lowest branches, and can make a real mode imaginary. At ζ = 0 the longitudinal modes have their shift for that direction. The moments make some equivalent directions unlike. Each line is only one of those, and its indices don't say which. Only the lowest and the highest modes are listed, and … stands for the rest.", "The remaining notes are on the crystal's structure and ground state.", "In our tests on oxides, the gap in r²SCAN with a U missed measured ones by 0.5 eV on average, and was about as often too wide as too narrow.", "r²SCAN+U can choose the wrong magnetic order, or give one to a crystal that really has none."], "structure": {"cell": {"a": 5.782, "c": 19.003}, "sites": [["Ba", "2a", 0, 0, 0], ["Ba", "2c", "1/3", "2/3", 0.25], ["Ba", "4f", "1/3", "2/3", 0.6412], ["Fe", "4e", 0, 0, 0.1822], ["Nb", "4f", "1/3", "2/3", 0.0634], ["O", "6g", 0.5, 0, 0], ["O", "6h", 0.8461, 0.6922, 0.25], ["O", "12k", 0.1709, 0.3418, 0.1199]], "relaxed_in": "r²SCAN+U (U = 2.5 eV on Fe)", "starting_structure": "a calculated one from the Materials Project"}, "values": {"has_imaginary_modes": false, "highest_frequency_cm-1": 808, "optical_frequencies_at_gamma_cm-1": [50, 50, 58, 58, 84, 84, 85, 88, 89, 90, 92, 92, 96, 99, 100, 100, 106, 109, 111, 112, 112, 119, 119, 121, 121, 121, 128, 129, 136, 141, 141, 144, 148, 149, 154, 154, 157, 162, 162, 164, 164, 166, 166, 180, 187, 194, 194, 199, 200, 201, 201, 202, 213, 221, 221, 250, 250, 255, 255, 256, 256, 266, 267, 287, 306, 306, 307, 307, 311, 311, 331, 331, 331, 331, 340, 340, 359, 365, 368, 368, 372, 372, 400, 404, 404, 404, 406, 406, 428, 430, 443, 449, 450, 450, 451, 451, 490, 490, 491, 491, 534, 534, 534, 534, 535, 535, 535, 535, 558, 596, 596, 630, 721, 771, 773, 807, 808], "frequencies_at_zone_boundary_cm-1": {"A": [29, 29, 29, 29, 56, 56, 74, 74, 74, 74, 89, 89, 89, 89, 95, 95, 106, 106, 107, 107, 107, 107, 108, 108, 120, 120, 120, 120, 128, 128, 135, 135, 135, 135, 141, 141, 159, 159, 159, 159, 164, 164, 164, 164, 167, 167, 193, 193, 193, 193, 193, 193, 209, 209, 216, 216, 216, 216, 255, 255, 257, 257, 257, 257, 275, 275, 307, 307, 307, 307, 318, 318, 319, 319, 338, 338, 338, 338, 362, 362, 370, 370, 370, 370, 400, 400, 406, 406, 406, 406, 418, 418, 439, 439, 450, 450, 451, 451, 491, 491, 491, 491, 534, 534, 534, 534, 535, 535, 535, 535, 558, 558, 596, 596, 720, 720, 772, 772, 807, 807], "M": [73, 73, 78, 79, 83, 85, 89, 91, 94, 95, 95, 96, 96, 97, 97, 98, 98, 99, 100, 101, 106, 112, 112, 123, 132, 133, 135, 138, 138, 139, 147, 159, 162, 164, 164, 166, 167, 170, 182, 185, 187, 189, 194, 197, 200, 201, 210, 210, 212, 212, 214, 221, 226, 228, 238, 242, 242, 244, 252, 257, 268, 269, 276, 283, 287, 289, 301, 308, 312, 316, 320, 324, 330, 331, 334, 338, 354, 357, 358, 360, 368, 372, 373, 374, 376, 377, 400, 401, 405, 408, 434, 434, 436, 443, 444, 444, 453, 454, 462, 462, 475, 475, 484, 494, 513, 514, 531, 532, 542, 542, 558, 560, 659, 666, 686, 697, 765, 769, 785, 786], "L": [74, 74, 79, 79, 84, 84, 90, 90, 94, 94, 96, 96, 96, 96, 98, 98, 99, 99, 100, 100, 107, 107, 122, 122, 128, 128, 138, 138, 144, 144, 148, 148, 162, 162, 166, 166, 167, 167, 178, 178, 189, 189, 199, 199, 200, 200, 211, 211, 212, 212, 221, 221, 225, 225, 236, 236, 254, 254, 254, 254, 266, 266, 270, 270, 285, 285, 309, 309, 318, 318, 324, 324, 325, 325, 337, 337, 354, 354, 364, 364, 365, 365, 374, 374, 376, 376, 400, 400, 407, 407, 435, 435, 438, 438, 444, 444, 453, 453, 462, 462, 475, 475, 489, 489, 514, 514, 532, 532, 542, 542, 559, 559, 662, 662, 692, 692, 767, 767, 785, 785]}, "dispersion_cm-1": {"(ζ, 0, 0)": {"ζ = 0": [0, 0, 0, 50, 50, 58, 58, 84, 85, 87, 88, 89, 90, 92, 92, 96, 99, 100, 106, 109, "…", 721, 771, 773, 807, 808], "ζ = 1/4*": [52, 54, 69, 70, 71, 74, 80, 89, 91, 92, 92, 93, 96, 100, 101, "…", 695, 768, 771, 798, 799], "ζ = 1/2": [73, 74, 78, 79, 83, 85, 89, 91, 94, 95, 95, 96, 96, 97, 97, 98, "…", 698, 765, 769, 785, 786]}, "(ζ, ζ, 0)": {"ζ = 0": [0, 0, 0, 50, 50, 58, 58, 84, 85, 87, 88, 89, 90, 92, 92, 96, 99, 100, 106, 109, "…", 721, 771, 773, 807, 808], "ζ = 1/3*": [75, 75, 77, 77, 79, 81, 89, 89, 90, 93, 93, 96, 96, 98, 102, 103, 103, 103, 103, 103, 106, 106, 114, 120, "…", 674, 690, 703, 772, 772, 773, 773], "ζ = 1/2": [73, 74, 78, 79, 83, 85, 89, 91, 94, 95, 95, 96, 96, 97, 97, 98, "…", 698, 765, 769, 785, 786]}, "(0, 0, ζ)": {"ζ = 0": [0, 0, 0, 50, 50, 58, 58, 84, 84, 85, 88, 89, 92, 92, 96, 96, 100, 100, 103, 106, "…", 721, 771, 773, 807, 808], "ζ = 1/4*": [15, 15, 29, 41, 41, 65, 65, 77, 81, 81, 89, 89, 90, 91, 95, 95, 103, 103, 104, "…", 722, 771, 773, 807, 808], "ζ = 1/2": [29, 29, 29, 29, 56, 56, 74, 74, 74, 74, 89, 89, 89, 89, 95, 95, 106, 106, 107, 107, 107, 107, 108, 108, 120, 120, 120, 120, 128, 128, 135, 135, 135, 135, 141, 141, 159, 159, "…", 558, 558, 596, 596, 720, 720, 772, 772, 807, 807]}}, "density_of_states": {"bin_width_cm-1": 50, "percent_of_modes": [0, 12, 14, 13, 10, 7, 9, 8, 9, 6, 5, 2, 0, 3, 0, 3, 0]}, "mean_frequency_cm-1": 297, "mean_frequency_by_element_cm-1": {"Ba": 105, "Fe": 238, "Nb": 248, "O": 378}, "debye_temperature_of_the_mean_frequency_K": 569, "widest_gap_cm-1": 43, "branch_groups": [{"branches": 116, "range_cm-1": [0, 722], "kinetic_energy_percent": {"O": 59, "Ba": 21, "Fe": 10, "Nb": 10}}, {"branches": 4, "range_cm-1": [765, 808], "kinetic_energy_percent": {"O": 98}}], "zero_point_energy_meV_per_atom": 55.2, "vibrational_free_energy_meV_per_atom": {"50 K": 55, "100 K": 53, "200 K": 41, "298 K": 21, "600 K": -80, "1000 K": -269}, "vibrational_entropy_J_per_K_mol_atoms": {"50 K": 1.8, "100 K": 6.5, "200 K": 16.0, "298 K": 23.5, "600 K": 39.1, "1000 K": 51.4}, "isochoric_heat_capacity_J_per_K_mol_atoms": {"50 K": 4.1, "100 K": 10.0, "200 K": 17.2, "298 K": 20.5, "600 K": 23.6, "1000 K": 24.4}, "isochoric_specific_heat_at_298_K_J_per_g_K": 0.395, "mean_on_site_force_constant_N_per_m": {"Ba": 106, "Fe": 229, "Nb": 428, "O": 162}, "rms_displacement_along_one_axis_at_298_K_Å": {"Ba": 0.079, "Fe": 0.069, "Nb": 0.056, "O": 0.086}, "rms_displacement_along_one_axis_at_0_K_Å": {"Ba": 0.036, "Fe": 0.04, "Nb": 0.031, "O": 0.059}, "rms_displacement_by_axis_at_298_K_Å": {"Ba": {"c": 0.082, "perpendicular to c": 0.078}, "Fe": {"c": 0.063, "perpendicular to c": 0.072}, "Nb": {"c": 0.055, "perpendicular to c": 0.057}, "O": {"c": 0.085, "perpendicular to c": 0.087}}}, "ground_state": {"method": "r²SCAN+U", "program": "dft", "energy_above_hull_meV_per_atom": 26, "magnetic_order": "antiferromagnetic"}, "notes_on_the_results": {"notes": ["The optical frequencies at Γ are without the shift of the longitudinal modes, which takes none above the highest.", "The zone's boundary is listed only where a wave doubles the cell. The softest mode there has 56% of its kinetic energy on Ba, 18% on Nb, 16% on O and 10% on Fe, and moves the atoms mostly perpendicular to c.", "The forces are those of its calculated antiferromagnetic order at 0 K.", "The remaining notes are on the crystal's structure and ground state.", "The crystal lies 26 meV per atom above another structure of this formula, one from the Materials Project in space group Fm-3m."]}, "run_times": {"this_property": ["r²SCAN+U single point, 163 runs (spin-polarised): from 1.8 min (80 atoms, 32 k-points) to 17 min (160 atoms, 16 k-points) on 16 vCPUs (Intel Xeon), summing to 18 h.", "PBEsol+U single point, 2 runs (80 atoms, spin-polarised): 16 s (8 k-points) and 54 s (48 k-points) on 16 vCPUs (Intel Xeon).", "PBEsol+U relaxation (80 atoms, 8 k-points, spin-polarised, 7 steps): 38 s on 16 vCPUs (Intel Xeon).", "PBEsol+U single point with band energies, 2 runs (80 atoms, 48 k-points, spin-polarised): 81 s (bands at 15 k-points) and 4.3 min (bands at 40 k-points) on 16 vCPUs (Intel Xeon).", "PBEsol+U DFPT permittivity and Born charges with their ground state (80 atoms, 24 k-points, further k-points of its own for the field's response, spin-polarised): 3.9 min on 16 vCPUs (Intel Xeon).", "phonopy, phonon spectrum and thermal properties from given force constants (40 atoms): 8 s on 4 vCPUs (AMD EPYC).", "phonopy, phonon density of states from given force constants (40 atoms): 3 s on 4 vCPUs (AMD EPYC).", "phonopy, phonon dispersion from given force constants (40 atoms): 2 s on 4 vCPUs (AMD EPYC).", "Together these used 284 vCPU-hours."]}}